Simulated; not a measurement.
{"formula": "ZnBeSe2", "space_group": "I-42d", "property": "point defect", "of": {"defect": "Zn on Be's site"}, "method": {"name": "HSE06 supercell at one k-point, with the atoms held where r²SCAN left them after a search in PBEsol, and corrected for its size", "program": "VASP 6.6.1, with our DFT code for the band gap and the permittivities, and pydefect 0.10.1 for the correction", "known_error": "This sort of defect wasn't checked systematically, but donors' levels deeper than 0.1 eV were 0.3 eV from measured ones on average, and anion vacancies' 0.5 eV."}, "notes": ["Charges from +2 to −2 were calculated, in a supercell of 48 atoms whose images lie 10.1 Å apart. There, at one mean-value k-point, away from Γ, VASP relaxed 16 defect structures with PBEsol, and then, with r²SCAN, the best at each charge that the defect held. A relaxation stops, often at its first step in the second functional, once it is predicted to gain under 4 meV more in the first or 8 meV in the second, and that gain is counted. One that runs out of steps may have up to 50 meV left. The size correction (after Kumagai and Oba) uses a static permittivity of 8.6 to 8.7 by axis.", "An electron that might trap itself beside it wasn't sought. Only the nearest neighbours are listed, so longer bonds may be left out.", "The remaining notes are on the crystal's structure and ground state.", "The gap in r²SCAN is typically 20 to 30% too narrow, by our tests."], "caution": "Some of these results are doubtful; see the notes after them.", "values": {"host_band_gap_eV": 3.61, "stable_charges": [0], "transition_levels": []}, "structure": {"cell": {"a": 5.434, "c": 10.711}, "sites": [["Zn", "4a", 0, 0, 0], ["Be", "4b", 0, 0, 0.5], ["Se", "8d", 0.2815, 0.25, 0.125]], "relaxed_in": "r²SCAN", "starting_structure": "a calculated one, made by putting other elements into a structure from the Materials Project or the Crystallography Open Database and relaxing it with the learned potential PET-OMat"}, "ground_state": {"method": "r²SCAN", "program": "our DFT code", "energy_above_hull_meV_per_atom": 10, "magnetic_order": "none"}, "notes_on_the_results": {"notes": ["VASP then ran HSE06 on two of the defect's structures and on the perfect cell, with the atoms held. Those are the states that were stable in r²SCAN or might become so, and the hybrid hasn't tested any other charge. The valence-band top is the perfect cell's highest level, moved by r²SCAN's step from its k-point to the true top, and the gap of 3.6 eV is HSE06's by our DFT code.", "The defect is neutral at every Fermi level, with no level found in the gap. No positive state was found to be stable in the gap. No negative state was found to be stable in the gap (though the crossing (0/−2) lies only 0.23 eV inside the conduction band).", "Counting from the valence-band top, the study from r²SCAN's energies, in the same gap, has no level in the gap.", "At a charge of 0, it has 4 Se at 2.41 Å, where Be had 4 Se at 2.25 Å.", "HSE06 often makes so wide a gap too narrow, by a few tenths of an eV or, in the widest, by over 2 eV, so levels may lie further from one edge or both than is given, and one just inside the true gap may be missed."]}, "run_times": {"this_property": ["Our DFT code, r²SCAN single point (8 atoms, 75 k-points): 7 s on 4 vCPUs (AMD EPYC).", "Our DFT code, HSE06 single point with band energies (8 atoms, 32 k-points, bands at 1 k-point): 26 s on 16 vCPUs (AMD EPYC).", "Our DFT code, r²SCAN single point with band energies (8 atoms, 147 k-points, bands at 4 k-points): 8 s on 4 vCPUs (AMD EPYC).", "Our DFT code, r²SCAN DFPT Γ-point phonons, permittivity and Born charges with their ground state (8 atoms, 75 k-points, further k-points of its own for the field's response): 17 s on 16 vCPUs (AMD EPYC).", "pydefect, finite-size charge corrections, 15 runs: 2 to 3 s each on 4 vCPUs, summing to 31 s.", "Its runs, timed or not, include those on the perfect crystal, and the semilocal search for the defect's structures."]}}